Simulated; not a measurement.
{"formula": "KIr4O8", "space_group": "C2/m", "property": "relaxed structure and formation energy", "method": {"name": "r²SCAN", "program": "Our DFT code, and our DFT code for spin–orbit coupling, in r²SCAN's locally collinear form", "known_error": "On oxides and halides in our tests, it missed measured formation enthalpies by 0.07 eV per atom and volumes by 1% on average. Its competing phases and elements may have used one too. Put on one zero, their energies agreed within 0.13 meV per atom in nine of ten, but about one magnetic run in fifty ended in another state."}, "notes": ["A learned potential took the relaxation's first steps, and DFT finished it. No distortion of lower symmetry was looked for, except any that an order of spins or orbitals brings, so the crystal may be unstable against one.", "The values with spin–orbit coupling rest on a further run, with no atom moved and the spins started along c. All the others leave it out. In our tests on six compounds, our DFT code and VASP differed by 0.01 eV per atom on average in the coupling's effect on the formation energy.", "The hull is built from a list of measured and predicted phases of these elements, in the same method. Most of those were relaxed by a learned potential and then loosely by DFT, which in a few left the potential's cell as it was.", "In our tests the cohesive energies of 22 transition metals missed by 0.4 eV per atom on average, and a compound carries its elements' errors in proportion.", "The states at the Fermi level are averaged over about 0.1 eV.", "A label such as Ir1 counts that element's sites, in the structure's order.", "The formation energy is relative to bcc K, fcc Ir and O₂ molecules.", "A real form can lie above another if it is made at high pressure or temperature. DFT can also misrank two forms, as r²SCAN puts rutile above anatase, and hcp Co above bcc.", "Without a U, r²SCAN can turn an insulating oxide or halide with moments into a metal.", "The magnetic orders were compared without spin–orbit coupling, which is strong on Ir, and can change which is lowest.", "r²SCAN can give a metal moments that are too large, or that the real one lacks, and can choose the wrong order."], "caution": "Some of these results are doubtful; see the notes after them.", "structure": {"cell": {"a": 14.167, "b": 3.181, "c": 9.915, "beta": 133.33}, "sites": [["K", "2a", 0, 0, 0], ["Ir", "4i", 0.1632, 0, 0.8136], ["Ir", "4i", 0.3547, 0, 0.5223], ["O", "4i", 0.1462, 0, 0.6005], ["O", "4i", 0.1593, 0, 0.361], ["O", "4i", 0.2108, 0, 0.0595], ["O", "4i", 0.4539, 0, 0.2882]], "relaxed_in": "r²SCAN", "before_relaxation": {"source": "a calculated one from the Materials Project", "space_group": "C2/m", "cell": {"a": 14.236, "b": 3.209, "c": 9.925, "beta": 132.46}, "sites": [["K", "2a", 0, 0, 0], ["Ir", "4i", 0.1616, 0, 0.8136], ["Ir", "4i", 0.355, 0, 0.5228], ["O", "4i", 0.1451, 0, 0.5998], ["O", "4i", 0.16, 0, 0.3603], ["O", "4i", 0.2128, 0, 0.0623], ["O", "4i", 0.4556, 0, 0.2791]]}}, "values": {"formation_energy_eV_per_atom": -0.981, "energy_above_hull_meV_per_atom": 40, "cohesive_energy_eV_per_atom": 4.99, "band_gap_eV": 0.0, "states_at_fermi_level_per_eV_per_atom": 0.28, "unenhanced_sommerfeld_coefficient_mJ_per_K2_per_mol_of_atoms": 0.67, "density_g_per_cm3": 9.56, "volume_Å3_per_atom": 12.5, "magnetic_order": "antiferromagnetic", "kind_of_order_is_decided_in_this_method": false, "net_moment_μB_per_formula_unit": 0.0, "formation_energy_with_spin_orbit_eV_per_atom": -1.008, "band_gap_with_spin_orbit_eV": 0.0, "states_at_fermi_level_with_spin_orbit_per_eV_per_atom": 0.45, "dimensions_of_bonding": 3, "is_polar": false, "nearest_neighbours_Å": {"Ir–O": 1.96, "K–O": 2.61}, "neighbours": {"K": "4 O (2 at 2.61 and 2 at 2.62 Å) [KO₄ square, angles 85 to 95°]", "Ir1 and Ir2": "6 O at 1.96 to 2.06 Å [IrO₆ octahedron, angles 76 to 106°]", "O1 and O4": "3 Ir at 1.96 to 2.00 Å", "O2 and O3": "3 Ir at 2.04 to 2.06 Å and 1 K at 2.61 to 2.62 Å"}, "shortest_distances_of_other_pairs_Å": {"Ir–Ir": 3.12, "K–K": 3.18, "K–Ir": 3.82}, "lowest_mixture_of_other_formulas": [{"formula": "IrO2", "space_group": "P4_2/mnm", "share_of_atoms": 0.519, "formation_energy_eV_per_atom": -0.949, "structure_is_from": "the Materials Project"}, {"formula": "K2Ir3O7", "space_group": "Pnma", "share_of_atoms": 0.462, "formation_energy_eV_per_atom": -1.144, "structure_is_by_analogy": true}, {"formula": "Ir", "share_of_atoms": 0.019}], "energy_above_that_mixture_meV_per_atom": 40}, "measured": ["Measured on KIr4O8 (I4/m): volume 12.23 Å³/atom (110 K, diffraction)."], "notes_on_the_results": {"notes": ["Through its 6 O, each Ir shares edges with 4 Ir, and corners with 4 Ir (Ir–O–Ir 127°). That count leaves out K.", "Another structure of this formula, a measured one (COD 4338122) in space group I4/m, lies 25 meV per atom below the crystal. That structure has a formation energy of −1.005 eV per atom and 12.2 Å³ per atom, and is listed with 13 atoms in its primitive cell. On its own mesh of k-points, that structure's gap is zero in r²SCAN (a full calculation may find another magnetic order, and a gap that differs by about 1 eV).", "The relaxed crystal is itself among the listed phases, one from the Materials Project, and the Materials Project or the COD lists a sample in its space group.", "The magnetic order is undecided, since the lowest states are too close to rank with confidence.", "Spin–orbit coupling takes its largest spin moment from 0.31 to 0.18 μB.", "The run with the coupling was started afresh, and also from larger moments. The starts ended within 0.1 meV per atom of each other, and the first is given. The spins' common axis was held where it started, and another may be lower in energy.", "With spin–orbit coupling, Ir's spin density can point many ways within each atom, and r²SCAN has no unique form for that. The run with it takes the locally collinear form, which follows the spin's direction at each point. The gap and Ir's spin can depend strongly on that choice, and on the code. The projected form, which is our DFT code's default and takes only the spin along one axis, tends to give narrower gaps, and the multicollinear form wider ones. None is known to be the most accurate. We haven't tested this form's energies or densities of states against another code."]}, "run_times": {"relaxation_and_ground_state": ["Our DFT code, r²SCAN single point, 2 runs (13 atoms): 16 s (180 k-points, light settings) and 19 s (81 k-points, spin-polarised) on 4 vCPUs (AMD EPYC).", "Our DFT code, r²SCAN single point, 31 runs: from 9 s (13 atoms, 180 k-points, spin-polarised, light settings) to 35 s (26 atoms, 96 k-points, spin-polarised, light settings) on 16 vCPUs (AMD EPYC), summing to 8.2 min.", "Our DFT code, r²SCAN relaxation, 9 runs: from 16 s (13 atoms, 240 k-points, 9 steps) to 78 s (26 atoms, 144 k-points, spin-polarised, 9 steps) on 16 vCPUs, summing to 6.0 min.", "Our DFT code, r²SCAN single point with band energies (26 atoms, 324 k-points, bands at 236 k-points, spin-polarised): 2.0 min on 16 vCPUs (AMD EPYC).", "Our DFT code, r²SCAN single point (26 atoms, 54 k-points, with the density of states on a finer mesh, spin-polarised): 86 s on 16 vCPUs (Intel Xeon).", "Our DFT code, r²SCAN+SOC single point, 2 runs (26 atoms, 54 k-points, with the density of states on a finer mesh): 4.9 to 5.3 min each on 16 vCPUs (Intel Xeon).", "Together these used 7.5 vCPU-hours."]}}